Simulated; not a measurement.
{"property": "core-level binding energies and their shifts (XPS)", "surface": "Ru(0001), with a quarter layer of O in hcp hollows (2×2)", "species": "N2O (nitrous oxide), after a reaction on the surface. It is split into N2 (bonded to the surface's Ru) and O (bonded to the surface's Ru). Within the adsorbate 1 N–O bond opened.", "structure_from": "r²SCAN+rVV10 in our DFT code relaxed it, after a search with a learned potential. That search was for the whole adsorbate and met this product on the way, so other products may lie lower, and the barrier to it wasn't calculated. In that functional it lies at -3.88 eV from the clean slab and the free adsorbate.", "series": ["Core levels of the products of the adsorption of oxidants on Ru(0001), with a quarter layer of O in hcp hollows (2×2), changing the oxidant", "Core levels of the products of the adsorption of N2O on metals with adsorbed O, changing the metal, with its usual cover of O", "Core levels of the products of the adsorption of N2O on the metals, nitrides and oxides that meet in selective deposition, changing the surface", "Core levels of the products of the adsorption of N2O on Ru(0001), changing how the surface is ended"], "slab": "The slab was cut from the bulk crystal, with 4 atomic layers. The lowest 2 are held at the bulk's places. Here its cell has 64 Ru, 5 O and 2 N in all, on 1.01 nm², which makes 0.99 of the added species per nm².", "definition": "A binding energy is the energy that takes one electron out of that atom's core shell, with the other electrons relaxed and the nuclei held, as in the main line of an X-ray photoelectron spectrum (XPS). It counts from the Fermi level. For a shift from a gas, the clean face's work function is added. A shift is this line less the other, so that a positive one is a higher binding energy. Its initial-state part is the change in the depth of the shell's Kohn–Sham level without a hole, and its final-state part is the rest, which is negative where the hole is better screened. Satellites, multiplets and vibrations are left out.", "method": "Plane-wave PAW DFT in VASP 6.6.1, in r²SCAN, RPBE and PBEsol, all on that one structure, with a cutoff of 450 eV, real-space projectors, Gaussian smearing of 0.15 eV, a shifted 3×3 mesh, and the Coulomb kernel cut off across the vacuum. The PAW files are Ru, O and N_GW. Each energy is the difference of two self-consistent total energies, with and without the hole (ΔSCF). The hole is spherical and has no spin, and the rest of the core is frozen. The runs have no spin. The electron goes to the Fermi level. Our own classical correction, for a charge and its mirror image with the calculated dipole, takes out the repulsion of the hole's periodic images. Charges are Bader's, from critic2, and count the hole's own. They're only a rough guide to a shift, since a hole makes its atom's basin swell, and the border between two atoms of one element moves easily. So a species' gain of Bader electrons overstates what the hole draws from the slab, most of all where its atom is bonded to the surface. A bond here is a distance within about 0.4 Å of the sum of two covalent radii.", "scale": "The calculation gives only differences, so each functional is made to match one measured line of each element, which no shift depends on: O 1s at 539.9 eV in H2O gas (as given by Ozaki et al., 2016); N 1s at 405.52 eV in NH3 gas (as given by Jana and Herbert, 2023); Ru 3d5/2 at 280 eV from the Fermi level in ruthenium (as given by the X-Ray Data Booklet).", "known_errors": "Our lab check was on faces of metals, clean and with atoms or small molecules. r²SCAN missed 19 measured shifts of the substrate's own top atoms by 0.07 eV on average, or 20% of their mean size (RPBE by 0.06 eV and PBEsol by 0.06 eV), and by 0.1 at most, and had the right sign in 15 of the 15 of 0.2 eV or more. It missed 34 binding energies by 0.20 eV on average, or 0.05% (RPBE by 0.26 eV and PBEsol by 0.27 eV), and by 0.7 at most. In a change of those from one species or surface to another it missed by 0.29 eV, or 23% of the changes' mean size. That met our own marks. On the molecules by which we chose the PAW files, r²SCAN's shifts differed on average from those of all-electron PySCF, whose whole core relaxes, by 0.03 eV for O (2%; 8 molecules; 0.05 eV in the final-state part alone), 0.04 eV for N (1%; 8 molecules; 0.02 eV in the final-state part alone) and 0.34 eV for Ru (5%; 3 molecules; 0.07 eV in the final-state part alone). In tests on Al, Cu or Ru, a line moved by 0.02 eV on average and 0.07 at most with the holes twice as far apart, at the same coverage (6 holes, in PBEsol); by 0.01 eV on average and 0.02 at most with a finer k-mesh (6 holes, in PBEsol); by 0.04 eV on average and 0.14 at most with a cutoff of 600 eV and exact projectors (6 holes, in r²SCAN). At the top of a tall species the holes' distance moved one by 0.11 eV. No thicker slab of a metal was tested. No shift of a surface species from a free molecule was checked against measurements, and such a one also has the error of the face's vacuum level. The lines are for this coverage, and include the field of the species in the other cells. In three PBEsol tests outside metals, a quarter of the coverage moved a line by 0.14 to 0.37 eV, or 14 to 27% of the species' change to the vacuum level. A line also depends on its structure: bonds 0.02 Å shorter moved one molecule's Hf 4f by 0.22 eV.", "substrate": {"about": "Its own lines are of a hole in a supercell of 96 atoms of the bulk crystal, at the slab's calculated lattice. The scales' crystals have lattices of their own, so even a pure metal's line can differ a little from the one that sets its scale.", "binding_energy_eV": {"Ru 3d5/2": {"r²SCAN": 279.99, "RPBE": 280.0, "PBEsol": 279.99}}, "clean_face's_work_function_eV": {"r²SCAN": 5.21, "RPBE": 5.02, "PBEsol": 5.3}, "work_function_with_the_species_in_r²SCAN_eV": 5.44}, "lines": [{"line": "O 1s", "atom": "O1", "which_is": "O, bonded to 3 Ru of the surface", "atoms_like_it_with_itself": 1, "bond_lengths_ang": {"surface Ru": [1.96, 2.01, 2.01]}, "height_over_the_clean_face's_outermost_heavy_atom_ang": 0.1, "binding_energy_eV": {"r²SCAN": 529.94, "RPBE": 530.07, "PBEsol": 530.29}, "shifts": [{"from": "free N2O's O bonded to N", "eV": {"r²SCAN": -6.66, "RPBE": -6.55, "PBEsol": -6.22}, "initial-state_part_in_r²SCAN_eV": -0.96, "final-state_part_in_r²SCAN_eV": -5.7}], "in_r²SCAN": {"bader_charge_without_and_with_the_hole_e": [-0.8, -0.62], "species'_gain_of_bader_electrons_with_the_hole": 0.83, "correction_for_the_hole's_images_already_included_eV": 0.0}}, {"line": "N 1s", "atom": "N2", "which_is": "N in N2, bonded to N, and to Ru of the surface", "atoms_like_it_with_itself": 1, "bond_lengths_ang": {"N": [1.11], "surface Ru": [1.99]}, "height_over_the_clean_face's_outermost_heavy_atom_ang": 0.8, "binding_energy_eV": {"r²SCAN": 400.32, "RPBE": 400.11, "PBEsol": 400.28}, "shifts": [{"from": "free N2O's N bonded to N", "eV": {"r²SCAN": -2.99, "RPBE": -3.14, "PBEsol": -2.88}, "initial-state_part_in_r²SCAN_eV": 1.31, "final-state_part_in_r²SCAN_eV": -4.3}], "in_r²SCAN": {"bader_charge_without_and_with_the_hole_e": [-0.49, -0.78], "species'_gain_of_bader_electrons_with_the_hole": 0.92, "correction_for_the_hole's_images_already_included_eV": 0.0}}, {"line": "N 1s", "atom": "N3", "which_is": "N in N2, bonded to N", "atoms_like_it_with_itself": 1, "bond_lengths_ang": {"N": [1.11]}, "height_over_the_clean_face's_outermost_heavy_atom_ang": 1.9, "binding_energy_eV": {"r²SCAN": 398.86, "RPBE": 398.72, "PBEsol": 398.83}, "shifts": [{"from": "free N2O's N bonded to N", "eV": {"r²SCAN": -4.45, "RPBE": -4.53, "PBEsol": -4.33}, "initial-state_part_in_r²SCAN_eV": 0.46, "final-state_part_in_r²SCAN_eV": -4.91}], "in_r²SCAN": {"bader_charge_without_and_with_the_hole_e": [0.33, -0.6], "species'_gain_of_bader_electrons_with_the_hole": 0.99, "correction_for_the_hole's_images_already_included_eV": 0.0}}, {"line": "Ru 3d5/2", "atom": "Ru4", "which_is": "surface Ru bonded to O and 9 Ru, and to O of the species", "atoms_like_it_with_itself": 2, "bond_lengths_ang": {"O": [2.03], "Ru": "2.60 to 2.84", "species O": [2.01]}, "height_over_the_clean_face's_outermost_heavy_atom_ang": -1.1, "binding_energy_eV": {"r²SCAN": 280.29, "RPBE": 280.27, "PBEsol": 280.27}, "shifts": [{"from": "the substrate's own line", "eV": {"r²SCAN": 0.29, "RPBE": 0.27, "PBEsol": 0.28}, "initial-state_part_in_r²SCAN_eV": 0.38, "final-state_part_in_r²SCAN_eV": -0.09}], "in_r²SCAN": {"bader_charge_without_and_with_the_hole_e": [0.45, 0.12], "correction_for_the_hole's_images_already_included_eV": 0.0}}, {"line": "Ru 3d5/2", "atom": "Ru5", "which_is": "surface Ru bonded to 9 Ru, and to O of the species", "atoms_like_it_with_itself": 1, "bond_lengths_ang": {"Ru": "2.59 to 2.75", "species O": [1.96]}, "height_over_the_clean_face's_outermost_heavy_atom_ang": -1.2, "binding_energy_eV": {"r²SCAN": 279.88, "RPBE": 279.87, "PBEsol": 279.88}, "shifts": [{"from": "the substrate's own line", "eV": {"r²SCAN": -0.12, "RPBE": -0.12, "PBEsol": -0.11}, "initial-state_part_in_r²SCAN_eV": -0.01, "final-state_part_in_r²SCAN_eV": -0.11}], "in_r²SCAN": {"bader_charge_without_and_with_the_hole_e": [0.25, -0.06], "correction_for_the_hole's_images_already_included_eV": 0.0}}, {"line": "Ru 3d5/2", "atom": "Ru6", "which_is": "surface Ru bonded to 9 Ru, and to N of the species", "atoms_like_it_with_itself": 1, "bond_lengths_ang": {"Ru": "2.61 to 2.73", "species N": [1.99]}, "height_over_the_clean_face's_outermost_heavy_atom_ang": -1.2, "binding_energy_eV": {"r²SCAN": 279.81, "RPBE": 279.84, "PBEsol": 279.84}, "shifts": [{"from": "the substrate's own line", "eV": {"r²SCAN": -0.18, "RPBE": -0.16, "PBEsol": -0.15}, "initial-state_part_in_r²SCAN_eV": -0.23, "final-state_part_in_r²SCAN_eV": 0.05}], "in_r²SCAN": {"bader_charge_without_and_with_the_hole_e": [0.14, -0.15], "correction_for_the_hole's_images_already_included_eV": 0.0}}], "agreement_of_the_functionals": {"shifts_whose_sign_they_agree_on": 6, "shifts_whose_sign_they_disagree_on": 0, "their_mean_span": "0.16 eV, or 6% of the shifts' mean size"}, "clean_face's_top_atoms'_binding_energies_in_r²SCAN_eV": ["O bonded to 3 Ru, 0.0 Å deep: 530.12", "Ru bonded to O and 9 Ru, 1.1 Å deep: 280.10", "Ru bonded to 9 Ru, 1.2 Å deep: 279.49", "Ru bonded to 12 Ru, 3.2 Å deep: 280.20"], "structure": {"about": "In Å, with z along the outward normal. The atoms with lines are numbered, and the rest of the species and the slab's nearest atoms follow.", "cell_ang": [[10.788, 0.0, 0.0], [-5.394, 9.343, 0.0], [0.0, 0.0, 20.0]], "atoms": ["O1 0.00 0.00 0.00", "N2 -4.14 -0.75 0.73", "N3 -4.14 -0.75 1.83", "Ru4 -1.44 -0.69 -1.22", "Ru5 1.28 -0.74 -1.28", "Ru6 -4.12 -0.74 -1.27", "Ru -0.14 1.61 -1.20", "O -1.45 -2.39 -0.11", "Ru 1.27 -2.32 -3.34", "Ru 2.63 0.05 -3.34", "Ru -2.75 0.05 -3.35", "Ru -2.73 1.58 -1.28", "Ru -4.13 -2.32 -3.36", "Ru -5.50 0.06 -3.35", "Ru -0.11 0.06 -3.38", "Ru 3.94 -0.65 -1.26", "Ru 2.53 -3.11 -1.26", "Ru -1.44 -2.29 -3.39", "Ru -2.86 -3.13 -1.27", "Ru -5.56 1.56 -1.26", "Ru -5.41 -3.13 -1.26", "Ru -0.01 -3.15 -1.26", "Ru 2.71 1.58 -1.26", "O 1.35 2.44 -0.10", "O 3.96 -2.30 -0.13", "O -4.13 2.38 -0.12"]}, "run_times": ["the ground state of a slab in VASP, in PBEsol and then RPBE and then r²SCAN (71 atoms): 1,028 s on 16 vCPUs (AMD EPYC).", "a core hole of a slab in VASP, in PBEsol and then RPBE and then r²SCAN, 6 runs (71 atoms): 1,050 to 1,718 s each on 16 vCPUs (AMD EPYC, Intel Xeon)."]}